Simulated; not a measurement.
{"formula": "Cu6OF11", "space_group": "P1", "property": "refractive index and optical absorption", "method": {"name": "r²SCAN by independent particles, moved to HSE06's gap, without excitons, local fields, phonons or spin–orbit coupling", "program": "dft", "known_error": "We have no test on magnets, and in our tests on 54 other crystals with direct gaps over 1.2 eV, it missed the refractive index measured below the gap by 3% on average."}, "notes": ["HSE06 can hold up moments and open a false gap in a compound of more than divalent copper that is really a metal.", "The onsets share the error of HSE06's gap. In our tests on nine magnetic oxides of copper, HSE06's gap was always wider than the measured one, by 1.4 eV on average.", "The remaining notes are on the crystal's structure and ground state.", "r²SCAN can choose the wrong magnetic order, or give one to a crystal that really has none."], "caution": "Some of these results are doubtful; see the notes after them.", "values": {"refractive_index_at_long_wavelengths": 2.01, "electronic_permittivity": 4.03, "refractive_index_at_589_nm": 2.43, "refractive_index_at_589_nm_by_polarisation": {"at 49° from b": 2.32, "at 23° from c": 2.39, "at 38° from a": 2.57}, "birefringence_at_long_wavelengths": 0.065, "birefringence_at_589_nm": 0.251, "abbe_number": null, "onset_of_direct_absorption_at_1_per_μm_eV": 2.17, "onset_above_band_gap_eV": 0.22, "onset_of_direct_absorption_at_10_per_μm_eV": 2.29, "direct_absorption_at_589_nm_per_μm": 0, "efficiency_of_an_ideal_solar_cell_0.5_μm_thick_by_direct_absorption_percent": 16.7}, "structure": {"cell": {"a": 3.2, "b": 4.571, "c": 13.791, "alpha": 88.78, "beta": 89.32, "gamma": 84.12}, "sites": [["Cu", "1a", 0, 0, 0], ["Cu", "1a", 0.0083, 0.0267, 0.6598], ["Cu", "1a", 0.4614, 0.4699, 0.5067], ["Cu", "1a", 0.4932, 0.4896, 0.1688], ["Cu", "1a", 0.5101, 0.5096, 0.8312], ["Cu", "1a", 0.9861, 0.9791, 0.3376], ["O", "1a", 0.4981, 0.2209, 0.6119], ["F", "1a", 0.0144, 0.7207, 0.568], ["F", "1a", 0.0328, 0.7004, 0.2357], ["F", "1a", 0.0506, 0.722, 0.898], ["F", "1a", 0.4416, 0.7569, 0.4033], ["F", "1a", 0.4544, 0.7809, 0.0671], ["F", "1a", 0.4876, 0.8046, 0.7309], ["F", "1a", 0.5318, 0.1977, 0.2702], ["F", "1a", 0.5442, 0.2195, 0.9334], ["F", "1a", 0.9333, 0.2601, 0.4388], ["F", "1a", 0.9527, 0.2787, 0.1016], ["F", "1a", 0.9715, 0.2951, 0.7677]], "relaxed_in": "r²SCAN", "starting_structure": "a calculated one from the Materials Project"}, "ground_state": {"method": "r²SCAN", "program": "dft", "energy_above_hull_meV_per_atom": 39, "magnetic_order": "antiferromagnetic"}, "notes_on_the_results": {"notes": ["Every transition is moved up by 1.75 eV, which makes the least direct gap 2.17 eV, as in HSE06. The band gap in HSE06 is 1.95 eV, and without phonons nothing is absorbed between the two. The calculated cell, of 36 atoms, is nearly 6 copies of a smaller one, whose bands it folds together, so the least direct gap here may be an indirect gap of that smaller cell.", "The transition across r²SCAN's least direct gap is forbidden or nearly so: its Kane energy 2|p|²/m is under 0.01 eV. No transition at that point up to 3.0 eV higher has a mean Kane energy of 1 eV.", "The polarisations' onsets lie close together: their spread, from where one reaches 1 per μm to where all do, is 0.02 eV.", "Up to 9 eV, the mean ε₂, smoothed by 0.1 eV, has peaks of 3.1 at 2.7 eV, 4.5 at 3.4 eV and 1.5 at 7.9 eV.", "The mean index rises by 0.1895 from 656 to 486 nm, for an Abbe number of 7.6, which doesn't count, since the crystal absorbs at or near those wavelengths.", "Sunlight (AM1.5G) offers 15.6 mA/cm² above the band gap of 1.95 eV, of which a film 500 nm thick on a mirror, with no reflection at its front, absorbs 11.0 by direct transitions. With only the radiative loss of a perfect absorber with that gap, a film's efficiency would be 16.7%. That is as uncertain as the absorption near the edge.", "The shift exceeds the gap that it corrects, so the strength of the absorption near the edge is uncertain. Where that absorption is strong, the index is uncertain too, even at long wavelengths. In a magnet one shift for all transitions is crude, and those within an ion's own shell, which colour many such crystals, are missing.", "The remaining notes are on the crystal's structure and ground state.", "Without a U, the gap in r²SCAN of a compound with moments on an open d shell can be several times too narrow."]}, "run_times": {"this_property": ["HSE06 single point with band energies (36 atoms, 24 k-points, bands at 5 k-points, spin-polarised): 3.3 min on 32 vCPUs (AMD EPYC).", "r²SCAN single point with independent-particle optics, 2 runs (36 atoms, 112 k-points, spin-polarised): 7.3 min (1 k-point for the optics, 41 empty bands) and 47 min (94 empty bands, k·p interpolation between the k-points) on 16 vCPUs (AMD EPYC).", "Together these used 16 vCPU-hours."]}}